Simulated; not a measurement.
{"material": "amorphous Ge₂₇Si₁₄Sb₁₁Se₄₈", "family": "chalcogenide glasses", "design": {"Ge": 27, "As": 0, "Sb": 11, "Si": 14, "Ga": 0, "chalcogens": {"Se": 100}}, "nominal_atomic_percent": {"Ge": 27, "Si": 14, "Sb": 11, "Se": 48.0}, "method": "A learned potential (a NEP fitted to r²SCAN-D3) cooled 16 melts of about 400 atoms from 1400 K at 0.5 K/ps in LAMMPS. The melts were cooled under 0.1 GPa, which was then released. The densities and neighbours are the potential's, at 300 K, over the 16 that stayed amorphous. The mean coordination counts an atom's neighbours, which lie within 1.18 times the sum of the covalent radii. The neighbours are counted in the same way. The rest are means over small cells, which the potential quenched faster. r²SCAN-D3 in the DFT code relaxed the atoms without spin, in a cell whose volume the potential had set, and HSE06 was run on the result. A gap lies between a cell's highest filled and lowest empty levels at Γ. The gap without tail states leaves about four orbitals per hundred atoms out of each band. The formation energy is from the elements' crystals, with no correction. The quench is many orders of magnitude faster than any real melt's, and the glass has no hydrogen or pores, so a deposited film may be denser or lighter. This composition may crystallise or unmix when it is really melted. In tests r²SCAN-D3 lowered the potential's resting cells by 20 to 75 meV/atom, so the potential's structures are approximate.", "check_against_measurements": {"summary": "This method's density was compared with 44 bulk chalcogenide glasses. It was 5% low on average and 12% low at worst, and a change between any two was off by 4.4% (root mean square). Between like glasses of one series it did no better than keeping the volume of an atom constant. The error follows the composition, for a reason that is unchecked. Ge–As–Se glasses with at most 25% Ge and at least 60% Se were 6 to 10% too light and GeS₂ 12%, while selenides with 33 to 40% Ge were within 2%, glasses with Ga within about 3%, and tellurides 0 to 5% too light. The number density is the same quantity over the known mean mass, so it has the same errors. No deposited film was compared, and nor was any gap, formation energy or coordination number.", "properties": {"density": {"bar": "met", "least_change_taken_as_resolved": "13%"}, "number density": {"bar": "met", "least_change_taken_as_resolved": "13%"}}}, "density_g_per_cm3": {"mean": 4.25, "standard_error": 0.014}, "atoms_per_nm3": {"mean": 34.195, "standard_error": 0.11}, "mean_coordination": {"mean": 2.962, "standard_error": 0.004}, "formation_energy_ev_per_atom": {"mean": -0.156, "standard_error": 0.002}, "r2scan_gap_ev": {"mean": 0.629, "standard_error": 0.095}, "r2scan_gap_without_tail_states_ev": {"mean": 1.454, "standard_error": 0.076}, "hse06_gap_ev": {"mean": 0.907, "standard_error": 0.122}, "hse06_gap_without_tail_states_ev": {"mean": 1.817, "standard_error": 0.084}, "each_glass_density_g_per_cm3": [4.328, 4.185, 4.177, 4.307, 4.229, 4.185, 4.322, 4.261, 4.274, 4.271, 4.264, 4.259, 4.293, 4.284, 4.207, 4.151], "neighbours": {"Ge": {"Ge": {"number": 1.265, "distance_angstrom": 2.516}, "Sb": {"number": 0.597, "distance_angstrom": 2.727}, "Si": {"number": 0.113, "distance_angstrom": 2.421}, "Se": {"number": 1.716, "distance_angstrom": 2.501}}, "Sb": {"Ge": {"number": 1.464, "distance_angstrom": 2.727}, "Sb": {"number": 0.957, "distance_angstrom": 2.938}, "Si": {"number": 0.088, "distance_angstrom": 2.648}, "Se": {"number": 0.756, "distance_angstrom": 2.686}}, "Si": {"Ge": {"number": 0.219, "distance_angstrom": 2.421}, "Sb": {"number": 0.069, "distance_angstrom": 2.648}, "Si": {"number": 0.141, "distance_angstrom": 2.359}, "Se": {"number": 3.57, "distance_angstrom": 2.296}}, "Se": {"Ge": {"number": 0.965, "distance_angstrom": 2.501}, "Sb": {"number": 0.173, "distance_angstrom": 2.686}, "Si": {"number": 1.041, "distance_angstrom": 2.296}}}, "small_cells": {"asked": 6, "relaxed": 6, "with_hse06": 6, "whose_relaxation_ended_early": 0, "with_crystalline_order": 0}, "run_times": ["a learned potential's quench at 0.5 K/ps in LAMMPS, 4 melts to a run, 4 runs (400 atoms): 5,257 to 5,336 s each on 4 vCPUs (Intel Xeon).", "a learned potential's quench of 6 small cells in LAMMPS (77 atoms): 269 s on 4 vCPUs (AMD EPYC).", "r²SCAN-D3 relaxation, 6 runs (77 to 82 atoms): 89 to 536 s each on 16 vCPUs (AMD EPYC, Intel Xeon).", "r²SCAN-D3 single point, 6 runs (77 to 82 atoms): 10 to 33 s each on 16 vCPUs (AMD EPYC, Intel Xeon).", "HSE06 single point, 6 runs (77 to 82 atoms): 26 to 66 s each on 16 vCPUs (AMD EPYC, Intel Xeon)."]}